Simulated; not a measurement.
{"formula": "Ba2ZnTaO6", "space_group": "Fm-3m", "property": "band gap", "method": {"name": "HSE06, without phonons or spin–orbit coupling", "program": "dft", "known_error": "In our tests HSE06 and r²SCAN disagreed on which magnets are half-metals, as on Co₂MnSi and Co₂FeSi, and we have no test of one spin's gap against measurement."}, "notes": ["HSE06 exaggerates a metal's splitting of the spins, and can make a half-metal of one that really has no such gap, or no moments.", "The calculation keeps the crystal's symmetry, so it could miss a gap that needs orbitals or charges to order, or atoms to pair.", "The remaining notes are on the crystal's structure and ground state.", "r²SCAN can give a metal moments that are too large, or that the real one lacks, and can choose the wrong order."], "caution": "The crystal's structure or ground state is in some doubt; see the notes after the results.", "structure": {"cell": {"a": 8.163}, "sites": [["Ba", "8c", 0.25, 0.25, 0.25], ["Zn", "4a", 0, 0, 0], ["Ta", "4b", 0.5, 0.5, 0.5], ["O", "24e", 0.2567, 0, 0]], "relaxed_in": "r²SCAN", "starting_structure": "a calculated one from the Alexandria database"}, "values": {"band_gap_eV": 0.0, "gap_of_one_spin_eV": 6.1, "sizes_of_the_largest_moments_within_atomic_spheres_μB": {"O": 0.16}}, "ground_state": {"method": "r²SCAN", "program": "dft", "energy_above_hull_meV_per_atom": 82, "band_gap_eV": 0.0, "band_gap_with_spin_orbit_eV": 0.0, "magnetic_order": "ferromagnetic"}, "notes_on_the_results": {"notes": ["It is a half-metal in HSE06: the majority spin has a gap of 6.10 eV, with the Fermi level about 0.3 eV above the gap's lower edge.", "In r²SCAN it is a half-metal too.", "The remaining notes are on the crystal's structure and ground state.", "The crystal's carriers and moments are those of holes in its anions' p bands. A functional without exact exchange spreads such holes too far, and so can a hybrid on the same symmetric structure. A real crystal would probably trap them, on single anions or in bonds between two, and not be a magnetic metal.", "The moments vanish in a run with spin–orbit coupling, so the magnetic order that is given may exist only without it."]}, "run_times": {"this_property": ["HSE06 single point with band energies (10 atoms, 5×5×5 k-mesh, bands at 8 k-points, spin-polarised): 35 s on 16 vCPUs (Intel Xeon).", "PBEsol+U single point (10 atoms, 16 k-points, spin-polarised): 5 s on 4 vCPUs (Intel Xeon).", "HSE06 single point (10 atoms, 5×5×5 k-mesh, spin-polarised): 38 s on 16 vCPUs (AMD EPYC).", "Together these used 20 vCPU-minutes."]}}